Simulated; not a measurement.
{"formula": "WTeSe", "space_group": "C2/m", "property": "band gap", "method": {"name": "HSE06, without phonons or spin–orbit coupling, but for the values that name the coupling", "program": "dft", "known_error": "In our tests HSE06 closed several narrow gaps, of up to 0.3 eV, and an optical one of 0.75 eV. A zero can also be false where the real crystal has a lower symmetry."}, "notes": ["The calculation keeps the crystal's symmetry, so it could miss a gap that needs orbitals or charges to order, or atoms to pair."], "caution": "The crystal's structure or ground state is in some doubt; see the notes after the results.", "structure": {"cell": {"a": 15.1, "b": 3.351, "c": 6.243, "beta": 114.61}, "sites": [["W", "4i", 0.2428, 0, 0.316], ["Te", "4i", 0.1385, 0, 0.8187], ["Se", "4i", 0.386, 0, 0.7168]], "relaxed_in": "r²SCAN+rVV10", "starting_structure": "a calculated one from the Alexandria database"}, "values": {"band_gap_eV": 0.0, "band_gap_with_spin_orbit_eV": 0.0}, "ground_state": {"method": "r²SCAN+rVV10", "program": "dft", "energy_above_hull_meV_per_atom": 16, "band_gap_eV": 0.0, "band_gap_with_spin_orbit_eV": 0.0, "magnetic_order": "none"}, "notes_on_the_results": {"notes": ["The valence and conduction bands overlap, by at least 0.46 eV.", "When HSE06 is made self-consistent with spin–orbit coupling, any gap is still under 0.05 eV.", "The remaining notes are on the crystal's structure and ground state.", "Learned potentials relaxed some other structures of this formula and put them higher, and DFT didn't calculate them, so one may still be lower."]}, "run_times": {"this_property": ["HSE06 single point with band energies (6 atoms, 135 k-points, bands at 7 k-points): 1.8 min on 16 vCPUs (AMD EPYC).", "HSE06 single point (6 atoms, 135 k-points): 46 s on 16 vCPUs (AMD EPYC).", "HSE06+SOC single point with band energies (6 atoms, 135 k-points, bands at 2 k-points): 20 min on 16 vCPUs (AMD EPYC).", "Together these used 6.2 vCPU-hours."]}}